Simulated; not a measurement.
{"formula": "Pa2AmO6", "space_group": "P-3m1", "property": "Bader charges", "method": {"name": "r²SCAN, with Bader's analysis of the density", "program": "our DFT code", "known_error": "In our tests on over 100 crystals, our DFT code's and VASP's mean charges of an element differed by 0.01 e in the median, and by about 0.3 e at most, in perchlorates, where our DFT code's match a calculation with all the electrons."}, "notes": ["A Bader charge is not an oxidation state: in a salt it's usually smaller, and in an alloy it also counts how the atoms share the space.", "Our own script averages the atoms' charges, and gives any maximum of the density on a bond between two like atoms of a non-metal or metalloid to those atoms.", "Electrons between the atoms, as in an electride, count as an atom's unless the density has a maximum there.", "The values leave out spin–orbit coupling.", "The remaining notes are on the crystal's structure and ground state.", "Nearly all the compounds of Am from which the hull is built are copies of like elements' compounds, so a missing competing phase is likelier than usual.", "Few compounds of Pa have been made, so a missing competing phase is likelier than usual.", "A partly filled 5f shell has several states in r²SCAN, and a calculation can end in one that is up to 0.1 eV per atom above the lowest, with another gap and another ranking of the magnetic orders. In our tests against measurement, r²SCAN bound trivalent americium too weakly, by about 0.8 eV for each Am atom, and tetravalent by 0.4. So it can make americium divalent where it really isn't.", "The ground state's moments on americium are the spins alone, without the orbital moments that spin–orbit coupling brings. In trivalent americium, the usual kind, the orbital moment cancels the spin, so americium may really have no moment.", "r²SCAN can give a metal moments that are too large, or that the real one lacks, and can choose the wrong order."], "caution": "The crystal's structure or ground state is in some doubt; see the notes after the results.", "values": {"mean_charges_e": {"Pa": 2.87, "Am": 2.02, "O": -1.29}, "mean_basin_volumes_Å3": {"Pa": 15.5, "Am": 17.3, "O": 12.4}}, "structure": {"cell": {"a": 3.897, "c": 9.343}, "sites": [["Pa", "2d", "1/3", "2/3", 0.3316], ["Am", "1a", 0, 0, 0], ["O", "2c", 0, 0, 0.2693], ["O", "2d", "1/3", "2/3", 0.1028], ["O", "2d", "1/3", "2/3", 0.5823]], "relaxed_in": "r²SCAN", "starting_structure": "a guess, made by putting other elements into another crystal's structure, with its cell estimated from like compounds, by learned potentials and a fit to DFT's volumes"}, "ground_state": {"method": "r²SCAN", "program": "our DFT code", "energy_above_hull_meV_per_atom": 6, "magnetic_order": "antiferromagnetic"}, "notes_on_the_results": {"notes": ["The remaining notes are on the crystal's structure and ground state.", "r²SCAN puts the filled 5f levels of protactinium and americium too high and the empty ones too low, which can close a gap. Such salts are usually insulators, so the real crystal may well have a gap.", "Spin–orbit coupling takes the ground state's density of states at the Fermi level from 0.50 to 0.82 per eV per atom. So large a change may come from a sharp peak, and is then unreliable."]}, "run_times": {"this_property": ["Our DFT code, r²SCAN single point with Bader charges (18 atoms, 576 k-points, spin-polarised): 3.0 min on 16 vCPUs (Intel Xeon)."]}}